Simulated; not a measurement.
{"material": "amorphous B₅₀N₅₀ at 2.188 g/cm³", "family": "covalent amorphous films", "design": {"base": "B", "second": "N", "second_percent": 50, "third": null, "third_percent": 0, "fourth": null, "fourth_percent": 0, "packing": 60}, "nominal_atomic_percent": {"B": 50.0, "N": 50.0}, "method": "One cell of this glass, which learned potentials quenched from the melt and DFT then relaxed. One cell's values scatter about the glass's. Springs hindered gas molecules from forming while it was hot, and where there is Si they also hinder any O from bonding to C or H. The density is an input. So fast a quench leaves far more dangling bonds than a real film has, and the composition may really crystallise or unmix. VASP then calculated the cells in r²SCAN+rVV10 at one k-point, without spin. A cell counts as relaxed if no force is over 0.15 eV/Å. A learned potential proposes how the ions follow a strain or a field, and directions in which it slides are pinned. That can leave one cell's modulus a fifth too high. The moduli are Voigt's averages, an upper bound. Neighbours are counted within 0.4 Å of the sum of their covalent radii but not across four-membered rings, and their means are over the atoms other than hydrogen. The mean bond length averages each kind of bond's median, and leaves out bonds to hydrogen. The formation energy is from the elements' crystals and molecules, whose runs had their own cutoff and k-meshes, with no correction. The electrons' responses are plain r²SCAN's. The spectrum is of independent electrons on a finer mesh, with the empty bands raised by HSE06's shift. The index is at 633 nm, from ε∞ in a finite field, with that spectrum's dispersion. A defect's absorption can pull a cell's index below √ε∞.", "check_against_measurements": {"summary": "Against measurements on deposited films, at their measured densities, this method's mean error, and its root-mean-square error in a change, were: Young's modulus 15% high and 31% (9 cases, and 4 with no value); index 31% high and 76% (10 cases, and 7 with no value); dielectric constant κ 4% low and 23% (13 cases, and 1 with no value). Over amorphous materials of all sorts, they were 1% high and 2% for 50 bond lengths, and 1% high and 13% for 53 coordination numbers. The index did no better than predicting no change. No formation energy or thermal conductivity was compared.", "properties": {"Young's modulus": {"bar": "missed, with an error in a change of 31%, against a bar of 22% and 143% for predicting no change", "least_change_taken_as_resolved": "37%"}, "dielectric constant κ": {"bar": "missed, with an error in a change of 23%, against a bar of 15% and 40% for predicting no change", "least_change_taken_as_resolved": "27%"}, "mean bond length": {"bar": "missed, with an error in a change of 2.7% among films, against a bar of 2% and 22% for predicting no change", "least_change_taken_as_resolved": "4%"}, "mean coordination number": {"bar": "missed, with an error in a change of 13% (15% among films), against a bar of 10% and 69% for predicting no change", "least_change_taken_as_resolved": "17%"}}, "failed": {"refractive index": "an error in a change of 76%, against a bar of 3.5% and 18% for predicting no change"}}, "atoms_in_the_cell": {"B": 50, "N": 50}, "density_g_per_cm3": 2.188, "youngs_modulus_gpa": 218.604, "mean_coordination": 3.02, "mean_bond_length_angstrom": 1.472, "formation_energy_ev_per_atom": -0.964, "pressure_gpa": -6.073, "static_dielectric_constant": 6.394, "refractive_index": 2.014, "bulk_modulus_gpa": 140.542, "shear_modulus_gpa": 88.093, "electronic_dielectric_constant": 3.885, "hse06_gap_between_levels_at_gamma_ev": 3.425, "failures": [], "structure_from_the_learned_potential": {"cubic_cell_side_angstrom": 9.802, "positions_angstrom": {"B": [[2.706, 5.276, 8.154], [3.04, 1.683, 1.911], [0.881, 7.565, 4.074], [9.118, 5.962, 8.413], [6.181, 9.533, 8.18], [5.812, 3.254, 0.623], [9.239, 8.357, 8.329], [5.537, 7.838, 0.036], [2.535, 6.983, 6.235], [5.049, 1.499, 6.088], [4.681, 4.489, 2.12], [1.484, 6.98, 9.13], [4.676, 4.25, 4.582], [2.982, 0.831, 7.567], [4.446, 3.871, 7.034], [6.617, 3.319, 5.797], [3.699, 7.519, 8.458], [6.449, 3.172, 3.29], [0.92, 4.77, 6.843], [5.084, 0.837, 0.27], [6.481, 2.267, 8.276], [1.993, 9.34, 9.547], [9.024, 9.064, 2.856], [3.225, 8.31, 4.272], [2.842, 5.207, 3.308], [8.68, 6.68, 2.872], [8.865, 4.316, 1.838], [4.247, 9.474, 2.294], [6.706, 8.232, 2.243], [7.471, 9.04, 6.366], [0.955, 2.9, 3.16], [9.178, 0.17, 6.222], [4.8, 8.259, 6.316], [8.702, 2.782, 4.594], [0.747, 2.328, 5.813], [2.627, 5.415, 0.954], [2.402, 4.197, 5.486], [8.478, 3.812, 7.188], [0.874, 5.255, 3.261], [1.669, 9.123, 2.406], [7.513, 6.351, 0.742], [4.722, 5.223, 9.471], [7.159, 1.082, 4.561], [9.646, 9.747, 0.802], [8.377, 1.808, 2.137], [8.378, 0.718, 8.812], [8.652, 2.772, 9.561], [0.699, 1.28, 8.084], [5.342, 9.481, 4.204], [7.176, 4.664, 9.032]], "N": [[2.15, 7.567, 4.917], [0.271, 2.421, 4.429], [8.945, 9.305, 9.357], [1.413, 3.496, 6.378], [8.786, 8.747, 6.954], [3.707, 7.578, 6.989], [5.643, 9.127, 2.771], [8.389, 2.976, 1.169], [5.735, 3.448, 2.087], [3.993, 4.602, 8.162], [1.969, 0.666, 8.504], [2.491, 8.064, 9.18], [6.005, 4.527, 9.712], [4.225, 4.892, 3.403], [5.639, 2.109, 9.587], [7.898, 5.869, 9.14], [6.124, 8.746, 6.943], [0.35, 1.19, 6.622], [9.402, 4.903, 7.415], [8.261, 5.697, 1.834], [2.049, 5.681, 2.231], [8.076, 3.244, 5.873], [3.974, 4.932, 0.941], [4.525, 8.529, 4.922], [6.595, 7.478, 0.998], [0.041, 6.447, 3.697], [8.027, 8.026, 2.906], [7.987, 0.228, 5.323], [9.491, 1.754, 9.025], [1.931, 4.748, 4.283], [3.898, 1.042, 6.704], [1.25, 9.471, 1.01], [3.054, 8.922, 2.921], [5.704, 2.816, 6.906], [8.85, 0.487, 1.954], [2.056, 5.647, 9.393], [7.148, 0.9, 8.155], [0.159, 7.135, 8.631], [6.029, 3.73, 4.564], [4.068, 0.832, 1.385], [7.659, 2.197, 3.525], [5.714, 0.945, 4.877], [5.41, 9.346, 9.405], [0.156, 4.077, 2.661], [3.837, 4.029, 5.721], [1.999, 5.787, 6.895], [7.726, 3.383, 8.436], [2.077, 2.284, 2.524], [4.769, 6.86, 9.196], [0.583, 8.816, 3.323]]}}, "structure_relaxed_by_dft": {"cubic_cell_side_angstrom": 9.802, "positions_angstrom": {"B": [[2.731, 5.258, 8.162], [3.016, 1.678, 1.886], [0.873, 7.578, 4.083], [9.12, 5.945, 8.409], [6.171, 9.518, 8.179], [5.803, 3.244, 0.628], [9.233, 8.332, 8.333], [5.534, 7.827, 0.035], [2.54, 6.985, 6.245], [5.062, 1.506, 6.075], [4.675, 4.492, 2.126], [1.487, 6.968, 9.14], [4.678, 4.248, 4.578], [2.98, 0.811, 7.543], [4.452, 3.841, 7.031], [6.616, 3.318, 5.793], [3.699, 7.518, 8.46], [6.45, 3.186, 3.292], [0.941, 4.761, 6.86], [5.061, 0.836, 0.25], [6.484, 2.256, 8.282], [2.004, 9.343, 9.549], [9.019, 9.081, 2.855], [3.223, 8.312, 4.271], [2.846, 5.237, 3.312], [8.681, 6.704, 2.868], [8.858, 4.334, 1.851], [4.229, 9.464, 2.274], [6.701, 8.25, 2.231], [7.483, 9.037, 6.356], [0.935, 2.892, 3.177], [9.187, 0.173, 6.229], [4.807, 8.256, 6.313], [8.706, 2.807, 4.59], [0.747, 2.336, 5.831], [2.633, 5.42, 0.963], [2.41, 4.19, 5.472], [8.498, 3.792, 7.186], [0.87, 5.272, 3.269], [1.663, 9.14, 2.393], [7.52, 6.368, 0.727], [4.73, 5.214, 9.48], [7.174, 1.095, 4.555], [9.655, 0.022, 0.762], [8.382, 1.831, 2.137], [8.353, 0.674, 8.811], [8.654, 2.76, 9.565], [0.698, 1.268, 8.118], [5.353, 9.47, 4.206], [7.179, 4.65, 9.033]], "N": [[2.145, 7.582, 4.925], [0.266, 2.409, 4.445], [8.92, 9.265, 9.355], [1.436, 3.49, 6.386], [8.795, 8.735, 6.943], [3.715, 7.589, 6.994], [5.636, 9.141, 2.76], [8.402, 2.993, 1.164], [5.72, 3.433, 2.092], [4.021, 4.587, 8.158], [1.979, 0.674, 8.505], [2.479, 8.057, 9.18], [6.024, 4.517, 9.737], [4.229, 4.913, 3.404], [5.625, 2.102, 9.59], [7.89, 5.868, 9.122], [6.137, 8.736, 6.936], [0.324, 1.214, 6.66], [9.422, 4.881, 7.424], [8.269, 5.723, 1.823], [2.04, 5.707, 2.231], [8.07, 3.272, 5.865], [3.971, 4.913, 0.943], [4.525, 8.535, 4.917], [6.599, 7.486, 0.99], [0.023, 6.46, 3.719], [8.018, 8.049, 2.904], [8.002, 0.23, 5.313], [9.478, 1.68, 9.103], [1.936, 4.777, 4.292], [3.902, 1.034, 6.684], [1.253, 9.499, 0.999], [3.049, 8.924, 2.913], [5.707, 2.802, 6.895], [8.848, 0.511, 1.943], [2.075, 5.639, 9.393], [7.135, 0.89, 8.158], [0.162, 7.113, 8.632], [6.034, 3.74, 4.559], [4.037, 0.816, 1.357], [7.672, 2.222, 3.523], [5.728, 0.947, 4.866], [5.385, 9.338, 9.391], [0.141, 4.084, 2.684], [3.842, 4.01, 5.714], [2.019, 5.791, 6.91], [7.74, 3.367, 8.435], [2.065, 2.279, 2.524], [4.754, 6.851, 9.218], [0.582, 8.822, 3.313]]}}, "run_times": ["melt and quenches on learned NEPs in LAMMPS, and an anneal on PET-MAD-S 1.6, 6 runs (100 atoms): 4,139 to 4,462 s each on 4 vCPUs (AMD EPYC).", "r²SCAN+rVV10 relaxation in VASP, 5 runs (100 atoms): 176 to 1,944 s each on 16 vCPUs (AMD EPYC, Intel Xeon).", "r²SCAN response to a field in VASP, 3 runs (100 atoms): 347 to 831 s each on 16 vCPUs (AMD EPYC).", "r²SCAN+rVV10 force constants in VASP, 3 runs (100 atoms): 440 to 761 s each on 16 vCPUs (AMD EPYC).", "r²SCAN+rVV10 elastic constants in VASP, 5 runs (100 atoms): 316 to 2,751 s each on 16 vCPUs (AMD EPYC, Intel Xeon).", "HSE06 levels in VASP, 3 runs (100 atoms): 48 to 72 s each on 16 vCPUs (AMD EPYC, Intel Xeon).", "r²SCAN optical spectrum in VASP, 3 runs (100 atoms): 239 to 310 s each on 16 vCPUs (AMD EPYC, Intel Xeon).", "r²SCAN response to a field in VASP (again, by damped steps, as the Born charges had missed their sum rule) (100 atoms): 1,350 s on 16 vCPUs (AMD EPYC)."]}